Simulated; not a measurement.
{"formula": "Sc5Mg6Zr", "space_group": "Cmmm", "property": "magnetic ground state among collinear orders", "method": {"name": "r²SCAN", "program": "dft", "known_error": "On metals with no moment on V to Ni or in an f shell in our tests, it told rightly whether a magnet has a net moment or is an antiferromagnet in 4 of 7, gave moments to 7 of 18 that have no magnetic order, and made weak magnets' moments several times too large. Its competing phases and elements may have used any of our builds. Put on one zero, their energies agreed within 0.13 meV per atom in nine of ten, but about one magnetic run in fifty ended in another state."}, "notes": ["The moments are spins alone, and a site's is that within a sphere whose radius is about 0.4 of its atom's shortest bond.", "A label such as Sc1 counts that element's sites, in the structure's order.", "r²SCAN can give a metal moments that are too large, or that the real one lacks, and can choose the wrong order."], "caution": "Some of these results are doubtful; see the notes after them.", "values": {"magnetic_order": "antiferromagnetic", "kind_of_order_is_decided_in_this_method": true, "net_moment_μB_per_formula_unit": 0.0, "site_moments_μB": {"Sc1": [0.19, -0.19], "Sc2": [0.17, -0.17], "Sc3": [0.12, -0.12], "Zr": [0.56, -0.56]}, "list_of_orders": [{"order": "spins opposed in all of the Zr–Zr pairs at 5.06 Å and none at 7.20 Å (0.1 μB on Sc)", "energy_meV_per_magnetic_atom": -6.8}, {"order": "spins opposed in all of the Zr–Zr pairs at 5.06 Å and all at 7.20 Å (no moment on Sc)", "energy_meV_per_magnetic_atom": -0.5}, {"order": "parallel spins (0.3 μB on Sc)", "energy_meV_per_magnetic_atom": 0}]}, "structure": {"cell": {"a": 5.076, "b": 15.252, "c": 7.141}, "sites": [["Sc", "2a", 0, 0, 0], ["Sc", "4i", 0, 0.3331, 0], ["Sc", "4j", 0, 0.3364, 0.5], ["Mg", "4l", 0, 0.5, 0.248], ["Mg", "8n", 0, 0.1671, 0.2517], ["Zr", "2d", 0, 0, 0.5]], "relaxed_in": "r²SCAN", "starting_structure": "a calculated one from the Alexandria database"}, "ground_state": {"method": "r²SCAN", "program": "dft", "energy_above_hull_meV_per_atom": 27}, "notes_on_the_results": {"notes": ["By their coarse meshes of k-points, the list's energies can be several meV off.", "Spins are opposed in all of the Zr–Zr pairs at 5.08 Å and in none at 7.14 Å. The spins form alternating (110) layers, 4.8 Å apart.", "This is the lowest state found from 14 collinear starts. The list's distances and energies, per Zr, are from rougher runs with fewer k-points, on the structure relaxed from parallel spins. The order that ends lowest has half of Sc2–Sc2 at 3.57 Å, all of Zr–Zr at 5.06 Å, half of Sc2–Zr at 5.08 Å and none of Zr–Zr at 7.20 Å opposed. With the two compared states relaxed and with the full k-points, this state lies 6.6 meV per Zr below the state that parallel spins led to. The list leaves out further states, from +29 up.", "In its magnetic order, a distortion strains the crystal by up to 0.8%, which is averaged out in the structure that is given."]}}